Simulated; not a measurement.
{"formula": "Sc4BSe3", "space_group": "Cmmm", "property": "plasma frequency and Fermi velocity", "method": {"name": "r²SCAN", "program": "The DFT code and BoltzTraP2 26.3.1", "known_error": "In our tests on 28 metals, its plasma frequencies missed the measured ones by 13% in the median and were mostly too high, most of all in the magnets Fe and FeSn, at 1.7 and 2.6 times the measured."}, "notes": ["BoltzTraP2 interpolated the bands from 558 irreducible k-points. The sums over the Fermi surface are at 300 K, without spin–orbit coupling. The plasma frequency is Drude's, unscreened. All electrons are taken to have one mean free path λ, which isn't calculated. Correlations that make electrons heavier are left out."], "values": {"plasma_frequency_eV": 3.33, "rms_fermi_velocity_1e5_m_per_s": 5.41, "resistivity_times_mean_free_path_1e-16_ohm_m2": 24.6, "lowest_plasma_frequency_eV": 2.97, "highest_plasma_frequency_eV": 3.61, "resistivity_times_mean_free_path_along_best_axis_1e-16_ohm_m2": 22.5, "resistivity_times_mean_free_path_along_worst_axis_1e-16_ohm_m2": 28.4}, "structure": {"cell": {"a": 7.661, "b": 10.724, "c": 3.73}, "sites": [["Sc", "4g", 0.2844, 0, 0], ["Sc", "4j", 0, 0.2762, 0.5], ["B", "2c", 0.5, 0, 0.5], ["Se", "2d", 0, 0, 0.5], ["Se", "4e", 0.25, 0.25, 0]], "relaxed_in": "r²SCAN", "starting_structure": "a calculated one from the Alexandria database"}, "ground_state": {"method": "r²SCAN", "program": "dft", "energy_above_hull_meV_per_atom": 32, "magnetic_order": "none"}, "notes_on_the_results": {"notes": ["The plasma frequency is 3.61 eV along c, 3.39 along a and 2.97 along b, with a root mean square of 3.33. On their own k-mesh, these sums have 0.28 states per eV and atom at the Fermi level.", "The resistivity times λ is 22.5 × 10⁻¹⁶ Ω m² along c, 23.8 along a and 28.4 along b, with a harmonic mean of 24.6."]}, "run_times": {"this_property": ["r²SCAN single point with band energies (8 atoms, 300 k-points, bands at 96 k-points): 20 s on 4 vCPUs (AMD EPYC).", "r²SCAN single point with band energies, 4 runs (8 atoms, 300 k-points): from 8 s (bands at 230 k-points) to 13 s (bands at 558 k-points) on 16 vCPUs (AMD EPYC), summing to 41 s.", "BoltzTraP2, band interpolation and Boltzmann transport, 3 runs (8 atoms, 3 bands): from 2 s (96 irreducible k-points) to 3 s (558 irreducible k-points) on 4 vCPUs (Intel Xeon), summing to 8 s.", "Together these used 13 vCPU-minutes."]}}